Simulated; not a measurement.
{"property": "XPS core-level shifts at a defect", "host": "monoclinic HfO₂", "formula": "HfO2", "space_group": "P2_1/c", "defect": "Ba on a site of Hf next to an interstitial H", "symbol": "Ba_Hf–H_i(-3)", "charge": -3, "series": ["Core-level shifts of Ba in monoclinic HfO₂", "Core-level shifts of the host's atoms around a guest on a site of Hf next to an interstitial H in monoclinic HfO₂"], "method": "Every value is calculated by DFT, and not measured, in the plane-wave PAW program VASP 6.6.1. The cell has 144 sites, on a lattice from r²SCAN in our DFT code, with one mean-value k-point, a cutoff of 410 eV and the PAW files Ba_sv, H, Hf_sv_GW and O. The start is the lowest state of this charge in an earlier search of many sites, shapes and spins, in r²SCAN and HSE06. Its relaxation is in the meta-GGA r²SCAN, as a closed shell. That state's bonds, charges and core levels are used to choose at most three atoms, within 5.5 Å of the defect. On that structure, r²SCAN, the screened hybrid HSE06 and the GGA PBEsol give each one's binding energy as the difference of two total energies (ΔSCF), without and with a whole core hole. Its electron leaves the cell, the valence electrons relax, and the atoms and the other core electrons are held. The hole has no spin, and there is no spin–orbit coupling. Such an energy holds a constant of the PAW file, so only its shift is given, from a reference in the same supercell. Our own code aligns each cell with the perfect one by its far atoms' core levels, and takes out the potential of a charged defect's images, as Kumagai and Oba's point charges (Phys. Rev. B 89, 195205) in the crystal's calculated static permittivity. Bader charges are from critic2, with the smooth valence density summed in the whole density's basins, so they can differ from all-electron ones. The warm-ups start from neutral atoms' density, which in a charged cell draws a harmless warning from VASP's mixer (BRMIX).", "definitions": "A positive shift is to a higher binding energy. It's that between two peaks of one sample, with one Fermi level, in the limit of few defects. A defect that moves the Fermi level also moves all the peaks together, which isn't counted. A charged defect's own potential is counted, with no screening by free carriers or by a nearby defect of the other sign. The initial-state part is from the Kohn–Sham core level in the ground state, and the screening part is the rest, which is negative where the electrons screen the hole better than at the reference. The final state is the one that an SCF with a closed shell reached, and there are no satellites, widths or intensities. Few atoms lie beside a dilute defect, so a shift doesn't show that its peak could be seen. A small v is a vacancy.", "lab_check": "This method missed its lab check, whose mark was a mean miss of 25%. On 36 shifts of a host's atom with one or two known bonds changed, r²SCAN's mean miss was 0.63 eV, or 56% of the measured shifts' mean size (59% in HSE06 and 52% in PBEsol). Of the 34 that were measured at 0.3 eV or more, it gave 33 the right sign and 1 almost no shift, but it gave the smaller shift of Si–H in silicon the wrong sign. All are lines of O, C, Si, Ge or As, so no metal's line was checked, and none was measured at a lone defect in a bulk crystal. They are of the same bond at a surface, at an interface or in a film, where its strain, screening and charge differ. Our shift was too large in 13 of the 14 where our defect was charged (mostly O–H), and too small in 15 of the 22 where it was neutral. On 6 shifts between two forms of a guest, mostly in heavily doped or implanted samples, r²SCAN's mean miss was 2.55 eV (89%), with every sign right. Most of that miss is from two shifts in SiO₂ between forms of opposite charge, which it made about 2.5 times too large.", "known_error": "In our tests in r²SCAN, a cell about twice as large moved 35 shifts at 16 charged defects by a mean 0.02 eV (1.5% of their mean size) and at most 0.08, and 12 shifts at 6 neutral ones by a mean 0.04 eV (6%) and at most 0.15, at a deep defect in silicon. A cutoff of 600 eV with harder PAW files for the light elements moved 20 shifts by a mean 0.01 eV (0.7%). Like atoms' core levels in the perfect cells differ by up to 0.04 eV, and mostly by under 0.01, so a shift of under 0.1 eV means little. Searching 61 defects again, with three times the random moves, found a lower state at 7 of their 183 stable charges (4%).", "notes": ["H has no core level.", "In our tests on a few gas molecules, this PAW file for Hf, with its frozen core, made Hf 4f shifts from the HfO₂ molecule's line about 0.3 eV (19%) larger than all-electron ΔSCF's in PySCF."], "lines": [{"line": "Ba 3d", "atom": "Ba2", "which": "the defect's own Ba", "neighbours_in_r²SCAN": "7 O at 2.37 to 2.70 Å and 1 H at 2.57 Å", "Bader_charge_in_r²SCAN_e": 1.54, "against": "the line of Ba_Hf(-2) in the same crystal", "shift_eV": {"r²SCAN": -0.01, "HSE06": -0.01, "PBEsol": -0.02}, "agreement_between_methods": "The three methods agree that it's within 0.1 eV of zero. They span 0.01 eV.", "parts_in_r²SCAN_eV": {"initial_state": 0.05, "screening": -0.06}, "alignment_and_images_included_in_r²SCAN_eV": -0.15, "reference_sites_in_r²SCAN": [{"neighbours": "7 O at 2.36 to 2.61 Å", "Bader_charge_e": 1.56}]}, {"line": "O 1s", "atom": "O1", "which": "part of the defect itself, on no site of O's own or sharing one", "neighbours_in_r²SCAN": "2 Hf at 1.96 to 2.05 Å, 2 O at 2.37 to 2.51 Å and 1 Ba at 2.45 Å", "Bader_charge_in_r²SCAN_e": -1.28, "against": "the mean line of O's sites in the perfect crystal", "shift_eV": {"r²SCAN": -1.79, "HSE06": -1.83, "PBEsol": -1.7}, "agreement_between_methods": "The three methods agree on the sign. They span 0.13 eV, or 7% of their mean size.", "parts_in_r²SCAN_eV": {"initial_state": -1.66, "screening": -0.13}, "alignment_and_images_included_in_r²SCAN_eV": -0.53, "reference_sites_in_r²SCAN": [{"share": 0.5, "neighbours": "4 Hf at 2.14 to 2.25 Å", "Bader_charge_e": -1.35, "shift_from_the_mean_eV": 0.24}, {"share": 0.5, "neighbours": "3 Hf at 2.04 to 2.14 Å", "Bader_charge_e": -1.29, "shift_from_the_mean_eV": -0.24}]}, {"line": "Hf 4f", "atom": "Hf4", "which": "the Hf whose bonds the defect changes most, or one of several such, which is on or near a site of its own, 2.0 Å from the nearest part of the defect", "neighbours_in_r²SCAN": "7 O at 1.96 to 2.33 Å and 1 H at 2.03 Å", "Bader_charge_in_r²SCAN_e": 2.56, "against": "the line of Hf in the perfect crystal", "shift_eV": {"r²SCAN": -1.04, "HSE06": -1.08, "PBEsol": -1.02}, "agreement_between_methods": "The three methods agree on the sign. They span 0.06 eV, or 6% of their mean size.", "parts_in_r²SCAN_eV": {"initial_state": -0.9, "screening": -0.14}, "alignment_and_images_included_in_r²SCAN_eV": -0.52, "reference_sites_in_r²SCAN": [{"neighbours": "7 O at 2.04 to 2.25 Å", "Bader_charge_e": 2.65}]}], "structure_in_r²SCAN": {"shape": "One O lies between the sites, with 2 Hf at 1.96 to 2.05 Å, 2 O at 2.37 to 2.51 Å, 1 H at 2.41 Å and 1 Ba at 2.45 Å. One Ba lies 0.37 Å from a 7-fold site of Hf, with 7 O at 2.37 to 2.70 Å and 1 H at 2.57 Å. One H lies between the sites, with 2 Hf at 2.03 to 2.18 Å and 4 O at 2.22 to 2.41 Å. A 3-fold site of O is empty, 1.02 Å from the O, 1.76 Å from the Ba and 1.57 Å from the H. The empty site of O is of kind 2 of 2, which has 3 Hf at 2.04 to 2.14 Å in the perfect crystal.", "largest_force_eV_per_Å": 0.03, "triplet_above_the_closed_shell_at_this_structure_and_k_point_eV": 4.23, "nearest_and_most_shifted_atoms": {"columns": "atom, x, y and z (Å from the defect's middle), Bader charge (e), and initial-state shift (eV; Ba 3d, Hf 4f and O 1s) from its own site in the perfect crystal, or for one of the defect's own atoms from its reference", "rows": ["O1 0.082 0.947 0.864 -1.28 -1.66", "Ba2 -1.330 -0.739 -0.216 +1.54 +0.05", "H3 1.124 -0.366 -0.866 -0.58 –", "Hf4 1.301 1.629 -0.510 +2.56 -0.90", "Hf5 0.854 -0.393 2.218 +2.61 -0.68", "Hf6 1.684 -0.473 -2.971 +2.61 -0.39", "O7 3.020 0.599 -1.517 -1.35 -0.68", "O8 2.426 -2.038 -1.698 -1.35 -0.49", "O9 0.555 1.156 -2.468 -1.30 -0.44", "O10 -0.463 0.862 3.166 -1.26 -0.79", "O11 -0.469 -2.873 -0.788 -1.27 -1.22", "O12 -2.457 0.799 -1.710 -1.34 -0.92", "O13 2.552 0.582 1.156 -1.35 -0.68", "Hf14 3.450 -0.916 -0.072 +2.64 -0.50", "O15 -0.747 -1.610 2.085 -1.28 -1.10", "O16 1.893 -2.047 0.931 -1.37 -0.54", "O17 -2.855 -2.081 -1.869 -1.35 -0.97", "O18 -2.885 0.797 1.228 -1.33 -0.89", "O19 -3.287 -2.117 1.039 -1.35 -0.99"]}, "references": {"Ba_Hf(-2)": "One Ba lies on a 7-fold site of Hf, with 7 O at 2.36 to 2.61 Å."}, "primitive_cell_Å": ["5.1136 0.0000 -0.0068", "0.0000 5.1816 0.0000", "-0.8647 0.0000 5.2237"], "supercell_matrix": [[-1, 2, -1], [1, 2, 1], [2, -1, -1]], "nearest_image_Å": 12.4}, "run_times": ["r²SCAN relaxation in VASP, with core levels and a triplet's single point, 2 runs (144 to 145 atoms): 933 to 2,510 s each on 16 vCPUs (Intel Xeon).", "r²SCAN relaxation of the perfect cell in VASP, with core levels and Bader charges (144 atoms): 341 s on 16 vCPUs (AMD EPYC).", "r²SCAN single point in VASP, and its Bader charges in critic2, 3 runs (144 to 145 atoms): 274 to 353 s each on 16 vCPUs (AMD EPYC, Intel Xeon).", "r²SCAN single points without a core hole and with each, in VASP, from a semilocal warm-up, 4 runs (144 to 145 atoms): 470 to 1,031 s each on 16 vCPUs (AMD EPYC, Intel Xeon).", "HSE06 single point without a core hole, in VASP, from a semilocal warm-up, 3 runs (144 to 145 atoms): 1,096 to 2,095 s each on 16 vCPUs (AMD EPYC, Intel Xeon).", "HSE06 single point with a core hole, in VASP, from a semilocal warm-up, 7 runs (144 to 145 atoms): 1,200 to 2,184 s each on 16 vCPUs (AMD EPYC, Intel Xeon).", "PBEsol single points without a core hole and with each, in VASP, from a semilocal warm-up, 4 runs (144 to 145 atoms): 282 to 549 s each on 16 vCPUs (AMD EPYC, Intel Xeon).", "PBEsol single point without a core hole, in VASP, from a semilocal warm-up (144 atoms): 222 s on 16 vCPUs (AMD EPYC)."]}